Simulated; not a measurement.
{"formula": "BaAu2GeTe2S2", "space_group": "C2", "property": "effective masses", "method": {"name": "r²SCAN+rVV10 without spin–orbit coupling or phonons, as the bare bands' conductivity masses, averaged over each edge's carriers at 300 K", "program": "The DFT code and BoltzTraP2 26.3.1", "known_error": "In our tests against HSE06 with spin–orbit coupling, r²SCAN's mean masses were 8% off for the electrons of 12 semiconductors and 13% off for the holes of nine, which were mostly too light."}, "notes": ["A carrier's mass is the harmonic mean over directions.", "The distance to the next band is the least at one k-point, among the states within 0.1 eV of the edge.", "Spin–orbit coupling on its heavy atoms can change the masses markedly.", "Coordinates of k are in the reciprocal axes of the conventional cell.", "The remaining notes are on the crystal's structure and ground state.", "Without spin–orbit coupling, a narrow gap in r²SCAN+rVV10 of a compound of Sb, Te, Hg or Tl can be too wide as well as too narrow."], "structure": {"cell": {"a": 10.332, "b": 8.424, "c": 6.775, "beta": 127.82}, "sites": [["Ba", "2a", 0, 0, 0], ["Au", "2b", 0, 0.3296, 0.5], ["Au", "2b", 0, 0.6792, 0.5], ["Ge", "2a", 0, 0.4719, 0], ["Te", "4c", 0.1936, 0.6567, 0.3802], ["S", "4c", 0.1536, 0.3227, 0.9394]], "relaxed_in": "r²SCAN+rVV10", "starting_structure": "a calculated one from the Open Quantum Materials Database"}, "values": {"electron_mass_mₑ": 0.67, "electron_masses_by_direction_mₑ": {"at 15° from c": 0.49, "along b": 0.6, "at 15° from the normal to the bc plane": 1.3}, "electron_density_of_states_mass_mₑ": 0.87, "effective_density_of_conduction_states_at_300_K_per_cm3": 2e+19, "conduction_bottom_at": "zone-boundary point k = (0, 1, 0)", "distance_to_the_next_conduction_band_eV": 1.54, "hole_mass_mₑ": 0.9, "hole_masses_by_direction_mₑ": {"at 10° from the normal to the bc plane": 0.53, "along b": 0.92, "at 10° from c": 2.8}, "hole_density_of_states_mass_mₑ": 1.5, "effective_density_of_valence_states_at_300_K_per_cm3": 4.7e+19, "valence_top_at": "zone-boundary point k = (0, 1, 0)", "distance_to_the_next_valence_band_eV": 0.7}, "ground_state": {"method": "r²SCAN+rVV10", "program": "dft", "energy_above_hull_meV_per_atom": 119, "magnetic_order": "none"}, "run_times": {"this_property": ["r²SCAN+rVV10 single point with band energies, 5 runs (8 atoms, 100 k-points): from 12 s (bands at 72 k-points) to 31 s (bands at 278 k-points) on 16 vCPUs (AMD EPYC), summing to 98 s.", "r²SCAN+rVV10 single point with band energies (8 atoms, 100 k-points, bands at 1 k-point): 15 s on 4 vCPUs (AMD EPYC).", "BoltzTraP2, band interpolation and Boltzmann transport (8 atoms, 2 bands, 579 irreducible k-points): 5 s on 4 vCPUs (Intel Xeon).", "Together these used 27 vCPU-minutes."]}}